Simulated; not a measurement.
{"formula": "V3C", "space_group": "Pnma", "property": "optical response and colour of a metal", "method": {"name": "r²SCAN", "program": "dft", "known_error": "In our tests on 21 metals, its reflectance near 633 nm missed the measured one by 4 percentage points in the median, but by 19 to 28 in copper, TiN and AuAl₂, and in an earlier test by 38 in VN."}, "notes": ["The spectrum is that of independent particles, without local fields or spin–orbit coupling. The free electrons' damping isn't calculated, but taken as 0.1 eV. The transitions between bands are smeared by 0.1 eV, and their lifetimes, which would smooth peaks and dips, are left out.", "A reflectance is a flat surface's at normal incidence, and the colour is that of its mirror reflection in daylight. They and ε are means over polarisations. The film is free-standing and has that mean ε, and the sunlight is AM1.5G. The sphere is far smaller than the wavelength, and a value for a range is a mean over photon energy.", "The lowest plasmon is taken as the first energy at which ε₁ rises through zero with an ε₂ under 2, or under 5 if that zero is sharp. The strongest peak of energy loss can lie far higher. Over 8 eV ε₁ often grazes zero, so the plasmon can be many eV wide, and another zero could have counted. Its energy hasn't been tested against measurement."], "values": {"unscreened_plasma_energy_of_free_electrons_eV": 2.66, "least_unscreened_plasma_energy_over_polarisations_eV": 1.98, "polarisation_of_plasmon_and_onset": "along a", "lowest_plasmon_eV": 15.61, "interband_onset_eV": null, "reflectance_percent": {"450 nm": 57, "550 nm": 56, "633 nm": 58, "650 nm": 58}, "permittivity_at_633_nm": {"ε1": 3.3, "ε2": 29}, "interband_ε2": {"0.5 eV": 80, "0.75 eV": 49, "1 eV": 46, "1.25 eV": 41, "1.5 eV": 35, "2 eV": 28, "3 eV": 21, "5 eV": 11}, "colour_CIELAB": {"L*": 80, "a*": 1, "b*": 0, "C*": 1}, "sunlight_absorbed_by_an_opaque_piece_percent": 40, "daylight_through_a_10_nm_film_percent": 16, "width_of_hyperbolic_range_eV": 0.0, "absorption_of_a_small_sphere_in_water_um2_per_um3": {"400 to 700 nm": 10, "700 to 1350 nm": 3.6}, "mean_interband_ε2_from_800_to_2500_nm": 47}, "structure": {"cell": {"a": 5.468, "b": 6.58, "c": 4.841}, "sites": [["V", "4c", 0.0313, 0.25, 0.1614], ["V", "8d", 0.1774, 0.0594, 0.6548], ["C", "4c", 0.3676, 0.25, 0.9486]], "relaxed_in": "r²SCAN", "starting_structure": "a guess, made by putting other elements into another crystal's structure, and relaxing or resizing it with learned potentials"}, "ground_state": {"method": "r²SCAN", "program": "dft", "energy_above_hull_meV_per_atom": 54, "magnetic_order": "none"}, "notes_on_the_results": {"notes": ["The free electrons' plasma energy is 2.66 eV (3.2 along a, 2.6 along b and 2.0 along c). The plasmon is given for light polarised along a, where the crystal conducts best. That polarisation's ε₁ first rises through zero at 0.72 eV, but with an ε₂ of 38 that is too damped to count as a plasmon. The lowest zero that is sharp, or has little loss, is the plasmon at 15.61 eV.", "For light polarised along a, the ε₂ of the transitions between bands is already over 1 at 0.3 eV, the lowest energy that is looked at, so no onset is given. A clear window, in which it stays under 1 just above the plasmon, is looked for only where the plasmon lies under 5 eV.", "At 633 nm, by axis, ε is 5.7 + 30i along a, 4.8 + 32i along b and −0.43 + 25i along c.", "The absorption of a small sphere of it in water has no strong, clear peak between 0.5 and 5 eV, but rises to 48 μm² per μm³ by 5 eV. The sphere's plasmon needs ε₁ near −3.5 and a small ε₂.", "From 0.3 eV, the lowest energy that is looked at, to 0.71 eV, ε₁ is negative for one polarisation and positive for another, and that is the widest of several such stretches. But to count as hyperbolic it has to be larger in size than ε₂ in both, and no such range is 0.05 eV wide. Within that stretch it comes nearest at 0.34 eV, where ε is −51 + 126i along a, −8.1 + 145i along b and 30 + 107i along c.", "The remaining notes are on the crystal's structure and ground state.", "Another structure of this formula, one from Alexandria in space group Cmcm, lies 25 meV per atom below the crystal."]}, "run_times": {"this_property": ["r²SCAN single point with independent-particle optics (16 atoms, 336 k-points, 168-point k-mesh for the optics, 206 bands, k·p interpolation between the k-points): 4.0 min on 4 vCPUs (Intel Xeon)."]}}